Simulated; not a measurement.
{"formula": "Ba2Ga3Al4Sn", "space_group": "P-4m2", "property": "electric field gradients and quadrupole couplings", "method": {"name": "r²SCAN", "program": "dft", "known_error": "In our tests on 74 crystals, 83 quadrupole couplings of various elements lay typically 10% from the measured ones, and within 25% four times in five, though small ones can be far off."}, "notes": ["The gradients are for atoms at rest. Vzz is the tensor's principal value of largest size. A coupling is the size of eQVzz/h, for the isotope's tabulated quadrupole moment Q (Stone, IAEA, INDC(NDS)-0833, 2021). A site's number counts its element's sites in the structure's order.", "Spin–orbit coupling is left out, which can move the gradients at and beside Sn. In our tests it moved some heavy elements' by next to nothing, and Bi's in Bi₂Se₃ by over half."], "caution": "Some of these results are doubtful; see the notes after them.", "structure": {"cell": {"a": 4.669, "c": 10.923}, "sites": [["Ba", "2g", 0, 0.5, 0.2541], ["Ga", "1a", 0, 0, 0], ["Ga", "2g", 0, 0.5, 0.626], ["Al", "1c", 0.5, 0.5, 0.5], ["Al", "1d", 0, 0, 0.5], ["Al", "2g", 0, 0.5, 0.8651], ["Sn", "1b", 0.5, 0.5, 0]], "relaxed_in": "r²SCAN", "starting_structure": "a calculated one from the Alexandria database"}, "values": {"sites": {"Ba": {"Vzz_1e21_V_per_m2": 3.52, "asymmetry": 0.35, "isotope": "137Ba", "quadrupole_coupling_size_MHz": 20.1, "highest_NQR_line_MHz": 10.2}, "Ga1": {"Vzz_1e21_V_per_m2": -7.7, "asymmetry": 0.0, "isotope": "69Ga", "quadrupole_coupling_size_MHz": 31.8, "highest_NQR_line_MHz": 15.9}, "Ga2": {"Vzz_1e21_V_per_m2": -0.45, "asymmetry": 0.09, "isotope": "69Ga", "quadrupole_coupling_size_MHz": 1.88, "highest_NQR_line_MHz": 0.94}, "Al1": {"Vzz_1e21_V_per_m2": -1.64, "asymmetry": 0.0, "Vzz_axis": "along c", "isotope": "27Al", "quadrupole_coupling_size_MHz": 5.81, "highest_NQR_line_MHz": 1.74}, "Al2": {"Vzz_1e21_V_per_m2": -1.73, "asymmetry": 0.0, "Vzz_axis": "along c", "isotope": "27Al", "quadrupole_coupling_size_MHz": 6.13, "highest_NQR_line_MHz": 1.84}, "Al3": {"Vzz_1e21_V_per_m2": -0.93, "asymmetry": 0.62, "Vzz_axis": "along c (towards a neighbouring Ga)", "isotope": "27Al", "quadrupole_coupling_size_MHz": 3.29, "highest_NQR_line_MHz": 0.928}, "Sn": {"Vzz_1e21_V_per_m2": -14.4, "asymmetry": 0.0}}}, "ground_state": {"method": "r²SCAN", "program": "dft", "energy_above_hull_meV_per_atom": 37, "magnetic_order": "none"}, "notes_on_the_results": {"notes": ["By Löwdin's projections, Al1's p orbital along the axis of Vzz holds 0.70 electrons, and the two across it 0.60 each on average; Al2's p orbital along the axis of Vzz holds 0.70 electrons, and the two across it 0.60 each on average; Al3's p orbital along the axis of Vzz holds 0.71 electrons, and the two across it 0.68 each on average. These counts move charge from anions to cations, so they compare only between sites with like neighbours, and to about 0.03 electron. In our tests an imbalance of under 0.2 electron followed the gradient poorly.", "At Ba, Ga1, Ga2 and Sn, a coarser mesh of k-points may change the gradient by up to a quarter, or by 0.04 × 10²¹ V/m² where it is small."]}, "run_times": {"this_property": ["r²SCAN single point with electric field gradients (10 atoms, 1,620 k-points): 20 s on 16 vCPUs (AMD EPYC).", "r²SCAN single point with electric field gradients (10 atoms, 768 k-points): 47 s on 4 vCPUs (Intel Xeon).", "r²SCAN single point (10 atoms, 384 k-points): 37 s on 4 vCPUs (AMD EPYC).", "Together these used 11 vCPU-minutes."]}}